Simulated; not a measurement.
{"material": "amorphous Si₇₁La₂₀B₉ oxynitride with 11% N", "family": "silicate glasses and oxynitrides", "design": {"base": "Si", "second": "La", "second_percent": 20, "third": "B", "third_percent": 9, "fourth": null, "fourth_percent": 0, "nitrogen": 11}, "nominal_atomic_percent": {"B": 3.26, "La": 7.25, "N": 7.01, "O": 56.73, "Si": 25.74}, "method": "The learned potential PET-MAD-S 1.6 cooled 6 melts of about 102 atoms (starting temperature 4100 to 4400 K) at 110 to 120 K/ps, with its pressure corrected to DFT's, to 45% of their starting temperature, and then to 300 K in a few ps. r²SCAN+rVV10 then relaxed each glass's atoms and volume at 0 K. Springs kept the hot anions from pairing. So fast a quench leaves more disorder than a real glass has, and the composition may really crystallise or unmix. VASP then calculated the cells in r²SCAN+rVV10 at one k-point, without spin. A cell counts as relaxed if no force is over 0.15 eV/Å. A learned potential proposes how the ions follow a strain or a field, and directions in which it slides are pinned. That can leave one cell's modulus a fifth too high. The moduli are Voigt's averages, an upper bound. Neighbours are counted within 1.32 times the cation's usual distance to its three nearest anions, and their means are over the cations. The mean bond length averages each kind of bond's median. The formation energy is from the elements' crystals and molecules, whose runs had their own cutoff and k-meshes, with no correction. ε∞ and the Born charges are plain r²SCAN's. The spectrum is VASP's r²SCAN+U, with a U of 3 eV on La's 4f shell, in Dudarev's form. It is of independent electrons on a 2×2×2 mesh, with the empty bands raised by HSE06's shift from r²SCAN+U's levels. Tauc's line is fitted where α is 30,000 to 200,000 per cm, and no gap is given where it ends well below the cells' lowest transitions. The index is at 633 nm, from ε∞ in a finite field, with that spectrum's dispersion.", "check_against_measurements": {"summary": "Against measurements on dense films and bulk glasses of oxides and oxynitrides, this method's mean error, and its root-mean-square error in a change, were: density 1% low and 5% (45 cases); Young's modulus 18% low and 21% (29 cases); index 1% high and 3% (34 cases); dielectric constant κ 3% low and 37% (76 cases); Tauc gap 13% low and 23% (31 cases, and 1 with no value). Over amorphous materials of all sorts, they were 1% high and 2% for 50 bond lengths, and 1% high and 13% for 53 coordination numbers. No formation energy or thermal conductivity was compared. Those cases had no U on La, so the Tauc gap and the index with it haven't been compared with measurements.", "properties": {"density": {"bar": "met", "least_change_taken_as_resolved": "12%"}, "Young's modulus": {"bar": "missed, with an error in a change of 21% (23% among films), against a bar of 11% and 64% for predicting no change", "least_change_taken_as_resolved": "26%"}, "refractive index": {"bar": "missed, with an error in a change of 4.1% among films, against a bar of 3.5% and 19% for predicting no change", "least_change_taken_as_resolved": "7%"}, "dielectric constant κ": {"bar": "missed, with an error in a change of 37% (45% among films), against a bar of 15% and 90% for predicting no change", "least_change_taken_as_resolved": "57%"}, "Tauc gap": {"bar": "missed, with an error in a change of 23%, against a bar of 9% and 39% for predicting no change", "least_change_taken_as_resolved": "26%"}, "mean bond length": {"bar": "missed, with an error in a change of 2.7% among films, against a bar of 2% and 22% for predicting no change", "least_change_taken_as_resolved": "4%"}, "mean coordination number": {"bar": "missed, with an error in a change of 13% (15% among films), against a bar of 10% and 69% for predicting no change", "least_change_taken_as_resolved": "17%"}}}, "caution": "Some of these results are doubtful; see the notes after them.", "density_g_per_cm3": {"mean": 3.37, "standard_error": 0.063, "cells": 6}, "youngs_modulus_gpa": {"mean": 76.609, "standard_error": 4.085, "cells": 6}, "refractive_index": {"mean": 1.675, "standard_error": 0.014, "cells": 4}, "static_dielectric_constant": {"mean": 8.199, "standard_error": 0.449, "cells": 4}, "tauc_gap_ev": {"mean": 5.613, "standard_error": 0.27, "cells": 4}, "mean_coordination": {"mean": 4.505, "standard_error": 0.055, "cells": 6}, "mean_bond_length_angstrom": {"mean": 1.91, "standard_error": 0.012, "cells": 6}, "formation_energy_ev_per_atom": {"mean": -2.869, "standard_error": 0.012, "cells": 6}, "reuss_lower_bound_on_youngs_modulus_gpa": 69.276, "neighbours": {"B": {"N": {"number": 0.45, "median_distance_angstrom": 1.398}, "O": {"number": 2.55, "median_distance_angstrom": 1.392}}, "La": {"N": {"number": 0.667, "median_distance_angstrom": 2.614}, "O": {"number": 6.178, "median_distance_angstrom": 2.56}}, "N": {"B": {"number": 0.209, "median_distance_angstrom": 1.398}, "La": {"number": 0.698, "median_distance_angstrom": 2.614}, "Si": {"number": 2.233, "median_distance_angstrom": 1.704}}, "O": {"B": {"number": 0.147, "median_distance_angstrom": 1.392}, "La": {"number": 0.801, "median_distance_angstrom": 2.56}, "Si": {"number": 1.545, "median_distance_angstrom": 1.629}}, "Si": {"N": {"number": 0.611, "median_distance_angstrom": 1.704}, "O": {"number": 3.414, "median_distance_angstrom": 1.629}}}, "spectrum": {"note": "Near and below the gap it includes the defect states that so fast a quench leaves.", "photon_energy_ev": [4.6, 5.1, 5.6, 6.1, 6.6, 7.1, 7.6, 8.1, 8.6], "epsilon_2": [0.0, 0.001, 0.027, 0.078, 0.26, 0.527, 0.881, 1.425, 1.944]}, "notes_on_the_results": {"known_limit": "Over the 6 cells of amorphous Si₇₁La₂₀B₉ oxynitride with 11% N, 2 of the 20 B atoms have only two neighbours. The learned potential's fast quench often leaves such atoms, so boron's coordination here, and the properties that depend on it, needn't be a real glass's.", "remarks": ["HSE06's highest filled and lowest empty levels at Γ, which may be a defect's, lie 5.06, 5.01, 5.39, 5.36 eV apart in the cells. It puts the six levels on each side of the gap 1.08 eV further apart, on average, than r²SCAN+U does.", "Tauc's line is fitted to the cells' mean r²SCAN+U spectrum of independent electrons, raised by that much, where α is 30,000 to 200,000 cm⁻¹. α first reaches 10,000 cm⁻¹ at 6.00 eV and 100,000 cm⁻¹ at 7.15 eV.", "The cells' own indices are 1.694, 1.680, 1.632, 1.691, and those cells' mean density is 3.333 g/cm³."]}, "run_times": ["melt and quench on the learned potential PET-MAD-S 1.6 (with VASP's single points, to correct its pressure), 6 runs (102 atoms): 6,669 to 8,449 s each on 4 vCPUs (AMD EPYC).", "r²SCAN+rVV10 relaxation in VASP, 6 runs (102 atoms): 477 to 2,293 s each on 16 vCPUs (AMD EPYC).", "r²SCAN response to a field in VASP, 4 runs (102 atoms): 1,145 to 2,694 s each on 16 vCPUs (AMD EPYC, Intel Xeon).", "r²SCAN+rVV10 force constants in VASP, 4 runs (102 atoms): 893 to 1,158 s each on 16 vCPUs (AMD EPYC).", "r²SCAN+rVV10 elastic constants in VASP, 6 runs (102 atoms): 1,142 to 1,384 s each on 16 vCPUs (AMD EPYC).", "HSE06 levels in VASP, 4 runs (102 atoms): 236 to 278 s each on 16 vCPUs (AMD EPYC).", "r²SCAN response to a field in VASP (again, by damped steps, as the Born charges had missed their sum rule) (102 atoms): 2,436 s on 16 vCPUs (AMD EPYC).", "r²SCAN+U levels in VASP, 4 runs (102 atoms): 127 to 354 s each on 4 vCPUs (AMD EPYC, Intel Xeon).", "r²SCAN+U optical spectrum in VASP, 4 runs (102 atoms): 462 to 1,006 s each on 16 vCPUs (AMD EPYC, Intel Xeon)."]}